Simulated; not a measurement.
{"formula": "ScWFe4", "space_group": "F-43m", "property": "magnetic moments under pressure", "method": {"name": "r²SCAN, from cells of slightly less and more volume with the shape and atoms relaxed, at 0 K", "program": "dft", "known_error": "In our tests of r²SCAN on three strongly magnetic metals, the net moment's fall with pressure was within 12% of the measured one in two of them, but three times too small in YFe₂, and in 29 crystals whose d ln m/d ln V was 1 or more, another meta-GGA found no magnetic order in half, and typically differed by a factor of two in the rest."}, "notes": ["The values leave out spin–orbit coupling.", "The remaining notes are on the crystal's structure and ground state.", "r²SCAN puts the magnetic metals Cr, Fe and Co too low in energy beside many of their compounds, so one that has been made can seem unstable, most of all where that element is among its competing phases.", "The magnetic orders were compared without spin–orbit coupling, which is strong on W, and can change which is lowest.", "r²SCAN can give a metal moments that are too large, or that the real one lacks, and can choose the wrong order."], "structure": {"cell": {"a": 6.873}, "sites": [["Sc", "4a", 0, 0, 0], ["W", "4c", 0.25, 0.25, 0.25], ["Fe", "16e", 0.6248, 0.6248, 0.6248]], "relaxed_in": "r²SCAN", "starting_structure": "a calculated one from the Alexandria database"}, "values": {"log_moment_slope_with_log_volume": 1.31, "hydrostatic_bulk_modulus_GPa": 165}, "ground_state": {"method": "r²SCAN", "program": "dft", "energy_above_hull_meV_per_atom": 155, "magnetic_order": "ferrimagnetic"}, "notes_on_the_results": {"notes": ["With 2% less and more volume (steps of 0.02 in ln V), and the shape and atoms relaxed, in the same magnetic order, the pressure changes by +3.45 and −3.14 GPa, which is a bulk modulus of 165 GPa.", "The integral of the spin density's size, which is 1.96 μB per atom, changes by −2.64% when squeezed and by +2.58% when stretched, so d ln m/d ln V is 1.31. The net moment changes by −0.122 and +0.117 μB per formula unit."]}, "run_times": {"this_property": ["r²SCAN relaxation in a fixed cell, 3 runs (6 atoms, 10×10×10 k-mesh, spin-polarised): from 7 s (2 steps) to 19 s (3 steps) on 16 vCPUs (Intel Xeon), summing to 42 s."]}}